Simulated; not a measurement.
{"molecule": "RhI(CO)3", "what": "The cross section and rate for the ionisation of tricarbonyliodorhodium by electrons, with its polarisability, in the gas", "formula": "C3IO3Rh", "ligands": {"CO": "carbonyl"}, "about": "Each species is calculated as one molecule in vacuum, in its lowest form found. Molecules are chosen to fill series, and some have never been made.", "series": ["The ions of MI(CO)3, in the gas", "The ions of Rh(CO)3X, in the gas", "The ions of RhI(CO)ₙ, in the gas"], "method": {"structure": "The lowest form found of the neutral, a singlet, from starts that the learned potential OrbMol-v2 proposed. It was relaxed in ωB97X-D3(BJ), in PySCF.", "cross_section": "The binary-encounter-Bethe (BEB) model of Kim and Rudd (Phys. Rev. A 50, 3954), a formula with no fitted constant, on the binding and kinetic energies of Hartree–Fock orbitals from PySCF 2.15.1. Those are in def2-TZVP. The level with the largest share (92%) of the orbital that ωB97X-D3(BJ)'s ion lacks is moved to ωB97M-V's vertical ionisation energy, as is any that lies above that, and the others keep Hartree–Fock's energies, which are often too deep. The rates depend strongly on those levels, so they're rougher than the peak. It's the total over all the ions that a collision gives, but leaves out excitation followed by autoionisation. Orbitals of like energies are listed together. Atoms beyond Ne have that basis uncontracted, and SBKJC core potentials, after Huo and Kim (Chem. Phys. Lett. 319, 576). Ionisation from those cores is left out.", "on_G₀W₀'s_levels": "The same sum, on ωB97X-D3(BJ)'s orbitals in that basis, with their binding energies from PySCF's G₀W₀ (density-fitted, by analytic continuation), and with no level moved. Each estimates a band of the photoelectron spectrum, without spin–orbit coupling, though beyond about 20 eV a real band often breaks up into satellites. Levels that DFT puts deeper than 40 eV only keep DFT's energies, and are marked so. A level's make-up is Löwdin's, in the free atoms' orbitals.", "dipole_and_polarisability": "ωB97M-V without its VV10 term, in PySCF, with all electrons in x2c-TZVPPall and diffuse functions. The polarisability is the electronic part alone, from the dipole in small static fields."}, "checks_against_measurements": ["On 1 measured peak cross section of a transition metal's compound, BEB on Hartree–Fock's levels is off by 0.30 Å² (2.0%), but that is too few to judge. BEB on G₀W₀'s levels is off by 9.7%.", "The rates, and the cross sections away from the peak, aren't checked.", "On 23 measured first photoelectron bands of transition metals' compounds (mostly closed shells), G₀W₀ is off by a mean of 0.25 eV (2.6%) and at most 0.7 eV, which passes the limit of 5% that was set beforehand. Their deeper levels aren't checked.", "On 16 measured polarisabilities (of hydrides, halides, three metallocenes and OsO4), ωB97M-V is off by a mean of 0.31 Å³ (3.6%), which passes the limit of 6% that was set beforehand, as do its trends. It had no case like this one, so this counts as unchecked."], "vertical_ionisation_energy_eV": {"ωB97M-V": 8.58, "PBE0-D3(BJ)": 8.62, "r²SCAN-D4": 8.63, "B2GP-PLYP-D3(BJ)": 8.67, "CCSD(T)": 8.61}, "Hartree–Fock_orbitals_[binding_eV,kinetic_eV,electrons]": [[9.1, 17.8, 4, "moved to the ionisation energy"], [10.5, 27.6, 2], [11.3, 58.7, 2], [12.5, 67.8, 4], [13.6, 67.2, 2], [17.5, 50.8, 2], [18.5, 53.4, 10], [19.0, 51.6, 4], [20.1, 51.4, 2], [22.9, 35.0, 2], [22.9, 71.1, 4], [23.7, 41.1, 2], [42.3, 78.3, 6], [65.5, 64.7, 6], [103.0, 43.2, 2], [310.8, 436.2, 6], [563.3, 794.4, 6]], "BEB_cross_section_Å²": {"10 eV": 0.763, "12 eV": 2.04, "15 eV": 4.16, "20 eV": 7.15, "30 eV": 12.2, "50 eV": 16.4, "70 eV": 17.4, "100 eV": 17.1, "200 eV": 14.0, "500 eV": 8.47, "1000 eV": 5.21}, "its_peak": {"eV": 78, "Å²": 17.4}, "BEB_rate_coefficient_for_Maxwellian_electrons_m³_per_s": {"kT = 2 eV": {"value": 9.8e-16, "with_the_methods'_highest_and_lowest_ionisation_energies": [9.3e-16, 9.8e-16]}, "kT = 3 eV": {"value": 5.9e-15, "with_the_methods'_highest_and_lowest_ionisation_energies": [5.7e-15, 5.9e-15]}, "kT = 5 eV": {"value": 3e-14, "with_the_methods'_highest_and_lowest_ionisation_energies": [2.9e-14, 3e-14]}, "kT = 10 eV": {"value": 1.3e-13, "with_the_methods'_highest_and_lowest_ionisation_energies": [1.3e-13, 1.3e-13]}}, "on_G₀W₀'s_levels": {"G₀W₀_levels_[binding_eV,kinetic_eV,electrons,make-up]": [[8.8, 24.1, 2, "82% I 5p"], [8.9, 19.6, 2, "92% I 5p"], [9.1, 61.1, 2, "75% Rh 4d"], [10.3, 69.6, 2, "85% Rh 4d"], [10.4, 27.5, 2, "67% I 5p"], [10.5, 59.3, 2, "75% Rh 4d"], [11.5, 65.2, 2, "70% Rh 4d, 20% O 2p"], [15.3, 51.8, 2, "40% C 2s, 29% C 2p"], [16.7, 54.7, 6, "60% O 2p, 27% C 2p"], [17.1, 53.6, 8, "58% O 2p, 30% C 2p"], [17.6, 58.6, 2, "40% O 2p"], [19.8, 70.2, 4, "51% O 2p, 20% C 2s"], [20.0, 57.8, 2, "30% O 2p, 25% C 2s"], [20.4, 14.6, 2, "79% I 5s"], [36.0, 79.5, 6, "57% O 2s"], [56.9, 65.5, 2, "100% Rh 4p", "DFT's"], [58.2, 65.0, 4, "98% Rh 4p", "DFT's"], [91.1, 43.9, 2, "96% Rh 4s", "DFT's"], [284.2, 435.4, 6, "99% C 1s", "DFT's"], [526.4, 793.7, 6, "100% O 1s", "DFT's"]], "BEB_cross_section_Å²": {"10 eV": 0.626, "12 eV": 2.23, "15 eV": 4.65, "20 eV": 8.4, "30 eV": 14.3, "50 eV": 19.0, "70 eV": 20.1, "100 eV": 19.7, "200 eV": 16.0, "500 eV": 9.62, "1000 eV": 5.9}, "its_peak": {"eV": 76, "Å²": 20.1}, "BEB_rate_coefficient_for_Maxwellian_electrons_m³_per_s": {"kT = 2 eV": 1e-15, "kT = 3 eV": 6.5e-15, "kT = 5 eV": 3.4e-14, "kT = 10 eV": 1.5e-13}, "agreement": "Its first level, at 8.78 eV, is 1% below ωB97M-V's vertical ionisation energy without its spin–orbit shift. Its peak is 15% above that on Hartree–Fock's levels, and its rate at kT = 3 eV is 9% above theirs."}, "in_ωB97M-V": {"dipole_moment_D": 3.19, "mean_polarisability_Å³": 17.3}, "atoms_in_ωB97X-D3(BJ)_Å": "Rh 0.000 0.000 0.000; I -0.916 -0.926 -2.250; C -1.586 -0.774 0.809; O -2.513 -1.232 1.257; C 1.491 0.678 -1.042; O 2.346 1.061 -1.668; C 0.660 0.671 1.626; O 1.057 1.077 2.608", "run_times": ["ωB97X-D3(BJ) relaxations of a neutral species, with its vibrations, and its single points in four functionals and with spin–orbit coupling, and its ions at that structure, its Hartree–Fock orbitals and its dipole in small fields, in PySCF (8 atoms): 1,893 s on 8 vCPUs (AMD EPYC).", "a repeat of a neutral's Hartree–Fock orbitals, in PySCF (8 atoms): 28 s on 16 vCPUs (AMD EPYC).", "ωB97X-D3(BJ) single points of a neutral and its cation, with the neutral's Hartree–Fock orbitals and G0W0 levels, in PySCF (8 atoms): 121 s on 8 vCPUs (AMD EPYC)."]}